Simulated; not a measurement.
{"formula": "Ba2CeCrO6", "space_group": "I4/mmm", "property": "magnetic ground state among collinear orders", "method": {"name": "r²SCAN+U (U = 1 eV on Ce and 1 eV on Cr)", "program": "dft", "known_error": "On oxides and halides with a U in our tests, it told rightly whether a magnet has a net moment or is an antiferromagnet in 158 of 184, missed measured ordered moments by 0.3 μB on average, and gave an order to 10 of 11 that really have none."}, "notes": ["The moments are spins alone, and a site's is that within a sphere whose radius is about 0.4 of its atom's shortest bond.", "A label such as O1 counts that element's sites, in the structure's order.", "With a U, an order of the d orbitals can distort a crystal far more than it really does."], "caution": "Some of these results are doubtful; see the notes after them.", "values": {"magnetic_order": "antiferromagnetic", "kind_of_order_is_decided_in_this_method": false, "net_moment_μB_per_formula_unit": 0.0, "site_moments_μB": {"Cr": [1.68, -1.68], "O1": [0.03, -0.03]}, "list_of_orders": [{"order": "parallel spins", "energy_meV_per_magnetic_atom": 0}, {"order": "the ground state's order (spins opposed in half of the Cr–Cr pairs at 5.89 Å)", "energy_meV_per_magnetic_atom": 1.4}, {"order": "spins opposed in 2/3 of the Cr–Cr pairs at 5.89 Å", "energy_meV_per_magnetic_atom": 3.1}, {"order": "no moments", "energy_meV_per_magnetic_atom": 1651}]}, "structure": {"cell": {"a": 5.896, "c": 8.3}, "sites": [["Ba", "4d", 0, 0.5, 0.25], ["Ce", "2a", 0, 0, 0], ["Cr", "2b", 0, 0, 0.5], ["O", "4e", 0, 0, 0.271], ["O", "8h", 0.2659, 0.2659, 0]], "relaxed_in": "r²SCAN+U (U = 1 eV on Ce and 1 eV on Cr)", "starting_structure": "a calculated one from the Alexandria database"}, "ground_state": {"method": "r²SCAN+U", "program": "dft", "energy_above_hull_meV_per_atom": 43}, "notes_on_the_results": {"notes": ["By their coarse meshes of k-points, the list's energies can be several meV off.", "The crystal's structure is within 0.1 Å of space group Fm-3m.", "The crystal's relaxation began in space group Fm-3m with 10 atoms in the primitive cell, and didn't keep that symmetry.", "The magnetic order is undecided, since the lowest states are too close to rank with confidence. One of them has a net moment of 2.0 μB per formula unit, and the values are for another. Spins are opposed in half of the Cr–Cr pairs at 5.89 Å and in all at 8.30 Å. The spins form alternating (011) layers, 4.8 Å apart. In the usual cubic axes of the undistorted crystal, they are (111) layers.", "This is the lowest state found from four collinear starts. The list's distances and energies, per Cr, are from rougher runs with fewer k-points, on the structure relaxed from parallel spins. With the two compared states relaxed and with the full k-points, this state lies 0.4 meV per Cr below parallel spins. The gap depends on the order: in r²SCAN+U and on the same k-points, another state, with a net moment of 2.0 μB per formula unit, has a gap that is 0.20 eV narrower. In the rougher runs, an opposed order at +1.4 meV per Cr has a gap in r²SCAN+U that is 0.25 eV wider than parallel spins'. In the list, the state at +1651 is a metal.", "The electrons with a U may settle in several states, and this is the lowest that a search found in this cell. The orbitals with a U have less symmetry than the starting structure, and the atoms were free to follow. A run that starts from free atoms' orbitals, with high parallel spins, ends instead in a metal. That lies 15 meV per atom above the lowest state that a search of the orbitals finds, with both on a starting guess that a learned potential had relaxed and DFT hadn't.", "In our tests on oxides of tetravalent or pentavalent Cr, so narrow a gap in r²SCAN with a U was typically a quarter of HSE06's. So it may be several times too narrow, though the only one that we could set against measurement was too wide."]}}